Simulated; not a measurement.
{"formula": "Ba3Ta2O8", "space_group": "R-3m", "property": "lattice thermal conductivity", "of": {"temperature_K": 300}, "method": {"name": "harmonic phonons by finite displacements in r²SCAN", "program": "Our DFT code for the forces and phonopy 4.13 for the interpolation, with our own scripts for the force constants and sums", "known_error": "In our tests of r²SCAN, 11 of 136 crystals with a measured structure had an imaginary mode, and in 7 crystals whose lowest mode was at 20i to 73i cm⁻¹, VASP's lay within 9 cm⁻¹ of it."}, "notes": ["The values leave out spin–orbit coupling.", "The remaining notes are on the crystal's structure and ground state.", "In a wide-gap oxide of Ti, V, Nb, Ta, Mo or W, the gap in r²SCAN is typically 0 to 15% below the measured edge of absorption, by our tests."], "caution": "Some of these results are doubtful; see the notes after them.", "structure": {"cell": {"a": 6.073, "c": 21.344}, "sites": [["Ba", "3a", 0, 0, 0], ["Ba", "6c", 0, 0, 0.199], ["Ta", "6c", 0, 0, 0.4055], ["O", "6c", 0, 0, 0.3193], ["O", "18h", 0.1662, 0.8338, 0.5656]], "relaxed_in": "r²SCAN", "starting_structure": "a calculated one, made by putting other elements into a structure from the Materials Project or the Crystallography Open Database and relaxing it with the learned potential PET-OMat"}, "values": {"conductivity_W_per_m_K": null}, "ground_state": {"method": "r²SCAN", "program": "our DFT code", "energy_above_hull_meV_per_atom": 51, "magnetic_order": "none"}, "notes_on_the_results": {"notes": ["No conductivity was calculated, since the Boltzmann equation needs every phonon to be real.", "There are imaginary modes at 3 of the 4 wavevectors that were calculated. The lowest calculated mode is 47i cm⁻¹ at Γ. It has 100% of its kinetic energy on O, and moves the atoms mostly perpendicular to c. O moves furthest. So the crystal would distort at 0 K, unless zero-point motion prevents it. Heat can make such a structure stable, which harmonic phonons can't show."]}, "run_times": {"this_property": ["Our DFT code, r²SCAN single point, 13 runs (13 atoms, 4×4×4 k-mesh): 8 to 26 s each on 4 vCPUs (AMD EPYC), summing to 4.3 min.", "Our DFT code, r²SCAN single point, 32 runs (26 atoms, 32 k-points): 12 to 21 s each on 16 vCPUs (AMD EPYC), summing to 8.2 min.", "Our DFT code, r²SCAN DFPT permittivity and Born charges with their ground state (13 atoms, 50 k-points, further k-points of its own for the field's response): 17 s on 16 vCPUs (AMD EPYC).", "phonopy, phonon spectrum and thermal properties from given force constants (13 atoms): 3 s on 4 vCPUs (AMD EPYC).", "phonopy, phonon density of states from given force constants (13 atoms): 2 s on 4 vCPUs (AMD EPYC).", "Together these used 2.5 vCPU-hours."]}}